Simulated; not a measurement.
{"material": "amorphous Al₇₃Si₁₅Na₁₂ oxide", "family": "silicate glasses and oxynitrides", "design": {"base": "Al", "second": "Na", "second_percent": 12, "third": "Si", "third_percent": 15, "fourth": null, "fourth_percent": 0, "nitrogen": 0}, "nominal_atomic_percent": {"Al": 29.74, "Na": 4.89, "O": 59.27, "Si": 6.11}, "method": "One cell of this glass, which learned potentials quenched from the melt and DFT then relaxed. One cell's values scatter about the glass's. Springs kept the hot anions from pairing. So fast a quench leaves more disorder than a real glass has, and the composition may really crystallise or unmix. VASP then calculated the cells in r²SCAN+rVV10 at one k-point, without spin. A cell counts as relaxed if no force is over 0.15 eV/Å. A learned potential proposes how the ions follow a strain or a field, and directions in which it slides are pinned. That can leave one cell's modulus a fifth too high. The moduli are Voigt's averages, an upper bound. Neighbours are counted within 1.32 times the cation's usual distance to its three nearest anions, and their means are over the cations. The mean bond length averages each kind of bond's median. The formation energy is from the elements' crystals and molecules, whose runs had their own cutoff and k-meshes, with no correction. The electrons' responses are plain r²SCAN's. The spectrum is of independent electrons on a finer mesh, with the empty bands raised by HSE06's shift. Tauc's line is fitted where α is 30,000 to 200,000 per cm, and no gap is given where it ends well below the cells' lowest transitions. The index is at 633 nm, from ε∞ in a finite field, with that spectrum's dispersion.", "check_against_measurements": {"summary": "Against measurements on dense films and bulk glasses of oxides and oxynitrides, this method's mean error, and its root-mean-square error in a change, were: density 1% low and 5% (45 cases); Young's modulus 18% low and 21% (29 cases); index 1% high and 3% (34 cases); dielectric constant κ 3% low and 37% (76 cases); Tauc gap 13% low and 23% (31 cases, and 1 with no value). Over amorphous materials of all sorts, they were 1% high and 2% for 50 bond lengths, and 1% high and 13% for 53 coordination numbers. No formation energy or thermal conductivity was compared.", "properties": {"density": {"bar": "met", "least_change_taken_as_resolved": "12%"}, "Young's modulus": {"bar": "missed, with an error in a change of 21% (23% among films), against a bar of 11% and 64% for predicting no change", "least_change_taken_as_resolved": "26%"}, "refractive index": {"bar": "missed, with an error in a change of 4.1% among films, against a bar of 3.5% and 19% for predicting no change", "least_change_taken_as_resolved": "7%"}, "dielectric constant κ": {"bar": "missed, with an error in a change of 37% (45% among films), against a bar of 15% and 90% for predicting no change", "least_change_taken_as_resolved": "57%"}, "Tauc gap": {"bar": "missed, with an error in a change of 23%, against a bar of 9% and 39% for predicting no change", "least_change_taken_as_resolved": "26%"}, "mean bond length": {"bar": "missed, with an error in a change of 2.7% among films, against a bar of 2% and 22% for predicting no change", "least_change_taken_as_resolved": "4%"}, "mean coordination number": {"bar": "missed, with an error in a change of 13% (15% among films), against a bar of 10% and 69% for predicting no change", "least_change_taken_as_resolved": "17%"}}}, "atoms_in_the_cell": {"Al": 30, "Na": 4, "O": 59, "Si": 6}, "density_g_per_cm3": 3.1, "youngs_modulus_gpa": 136.315, "mean_coordination": 4.675, "mean_bond_length_angstrom": 1.867, "formation_energy_ev_per_atom": -3.129, "bulk_modulus_gpa": 96.545, "shear_modulus_gpa": 53.893, "failures": [], "structure_from_the_learned_potential": {"cubic_cell_side_angstrom": 10.259, "positions_angstrom": {"Al": [[6.01, 3.086, 7.807], [1.956, 9.348, 0.115], [8.654, 8.11, 3.337], [4.26, 8.728, 8.137], [2.625, 2.615, 4.043], [9.516, 9.801, 9.619], [1.288, 2.027, 9.888], [3.776, 4.51, 6.831], [8.362, 3.097, 6.103], [0.049, 1.063, 4.868], [0.17, 6.806, 0.222], [5.518, 1.863, 4.942], [9.083, 2.808, 8.746], [4.881, 4.634, 4.09], [3.674, 10.063, 3.647], [6.796, 9.885, 3.139], [3.794, 1.238, 1.192], [8.376, 4.754, 1.399], [3.851, 0.913, 7.086], [0.979, 8.411, 4.985], [7.555, 5.035, 9.193], [1.451, 9.95, 7.375], [4.573, 8.735, 0.965], [1.802, 8.171, 2.583], [0.464, 4.077, 2.263], [7.524, 7.813, 0.439], [1.378, 2.81, 6.905], [6.247, 0.112, 9.532], [7.844, 2.462, 2.993], [2.075, 5.527, 4.75]], "Na": [[9.953, 6.003, 7.069], [7.455, 9.928, 6.61], [4.906, 6.306, 9.626], [4.485, 7.827, 5.074]], "O": [[0.823, 9.315, 8.837], [0.252, 10.093, 0.886], [7.891, 9.279, 4.411], [6.951, 3.402, 1.516], [0.575, 0.697, 3.281], [5.196, 0.214, 0.803], [6.386, 1.976, 9.411], [5.158, 7.44, 7.356], [2.091, 1.32, 7.62], [4.345, 7.028, 1.37], [1.397, 7.8, 0.902], [4.289, 4.758, 2.514], [8.668, 4.773, 5.569], [3.483, 8.625, 9.678], [3.861, 5.607, 5.188], [0.151, 8.243, 3.412], [7.49, 6.333, 8.016], [6.664, 2.229, 6.248], [1.516, 1.981, 5.27], [4.394, 2.79, 0.735], [4.258, 3.1, 4.671], [2.487, 8.885, 4.218], [4.286, 2.704, 7.364], [2.36, 6.478, 3.022], [8.569, 1.19, 1.988], [5.928, 4.323, 9.477], [3.001, 9.388, 1.825], [8.251, 6.391, 3.383], [2.516, 0.882, 0.019], [8.834, 2.023, 4.735], [9.877, 2.759, 7.098], [9.961, 1.441, 9.345], [5.145, 0.028, 8.061], [1.121, 6.789, 5.539], [0.699, 2.483, 1.343], [9.16, 7.982, 10.071], [5.586, 4.812, 6.964], [1.537, 3.497, 8.95], [2.067, 4.292, 6.257], [0.797, 5.996, 9.053], [10.104, 5.521, 1.414], [7.48, 6.031, 0.507], [9.046, 3.782, 2.765], [1.677, 4.076, 3.558], [7.762, 3.631, 7.849], [0.354, 9.814, 5.945], [6.612, 4.368, 4.086], [5.164, 9.222, 3.196], [4.351, 0.585, 5.327], [8.832, 4.042, 9.98], [6.462, 1.399, 3.523], [3.032, 9.319, 7.015], [7.651, 8.712, 1.972], [3.292, 1.413, 2.919], [7.909, 10.072, 8.981], [6.037, 8.452, 10.027], [3.327, 5.339, 8.353], [2.517, 5.134, 0.627], [6.737, 6.614, 5.454]], "Si": [[5.887, 3.085, 0.31], [7.653, 5.526, 4.586], [6.253, 6.318, 6.982], [3.372, 5.865, 1.848], [2.073, 5.033, 9.293], [10.158, 1.042, 1.89]]}}, "structure_relaxed_by_dft": {"cubic_cell_side_angstrom": 10.256, "positions_angstrom": {"Al": [[6.002, 3.091, 7.81], [1.951, 9.345, 0.116], [8.657, 8.113, 3.337], [4.25, 8.718, 8.122], [2.624, 2.613, 4.044], [9.512, 9.799, 9.622], [1.294, 2.031, 9.882], [3.777, 4.516, 6.824], [8.353, 3.095, 6.103], [0.044, 1.069, 4.873], [0.165, 6.806, 0.221], [5.516, 1.863, 4.942], [9.086, 2.804, 8.742], [4.882, 4.629, 4.085], [3.675, 10.061, 3.666], [6.787, 9.873, 3.153], [3.785, 1.223, 1.199], [8.375, 4.74, 1.39], [3.841, 0.914, 7.087], [0.979, 8.409, 4.984], [7.554, 5.026, 9.185], [1.442, 9.949, 7.377], [4.566, 8.729, 0.952], [1.807, 8.171, 2.581], [0.468, 4.082, 2.264], [7.514, 7.805, 0.447], [1.377, 2.812, 6.903], [6.24, 0.111, 9.522], [7.848, 2.457, 3.001], [2.072, 5.525, 4.758]], "Na": [[9.942, 5.999, 7.064], [7.458, 9.931, 6.613], [4.915, 6.306, 9.614], [4.507, 7.824, 5.068]], "O": [[0.819, 9.308, 8.838], [0.263, 10.088, 0.888], [7.9, 9.281, 4.419], [6.948, 3.396, 1.515], [0.575, 0.705, 3.287], [5.195, 0.21, 0.802], [6.363, 1.97, 9.402], [5.157, 7.44, 7.344], [2.088, 1.322, 7.623], [4.351, 7.025, 1.36], [1.397, 7.796, 0.9], [4.292, 4.755, 2.511], [8.668, 4.769, 5.572], [3.477, 8.623, 9.667], [3.862, 5.601, 5.185], [0.154, 8.244, 3.407], [7.491, 6.328, 8.014], [6.661, 2.23, 6.247], [1.517, 1.981, 5.271], [4.382, 2.779, 0.744], [4.256, 3.099, 4.667], [2.484, 8.882, 4.215], [4.281, 2.707, 7.357], [2.365, 6.48, 3.02], [8.57, 1.198, 1.975], [5.921, 4.314, 9.468], [3.003, 9.387, 1.817], [8.263, 6.393, 3.381], [2.515, 0.877, 0.015], [8.825, 2.029, 4.726], [9.87, 2.742, 7.092], [9.963, 1.439, 9.345], [5.134, 0.023, 8.056], [1.113, 6.785, 5.537], [0.713, 2.487, 1.343], [9.151, 7.984, 10.079], [5.587, 4.811, 6.959], [1.538, 3.5, 8.939], [2.067, 4.292, 6.255], [0.797, 6.006, 9.046], [10.098, 5.519, 1.408], [7.473, 6.023, 0.506], [9.046, 3.778, 2.758], [1.679, 4.078, 3.56], [7.76, 3.623, 7.849], [0.355, 9.816, 5.943], [6.614, 4.362, 4.083], [5.16, 9.216, 3.218], [4.34, 0.591, 5.329], [8.833, 4.038, 9.975], [6.46, 1.394, 3.524], [3.021, 9.316, 7.011], [7.638, 8.707, 1.979], [3.286, 1.407, 2.923], [7.906, 10.078, 8.978], [6.035, 8.448, 10.017], [3.332, 5.348, 8.345], [2.516, 5.131, 0.623], [6.741, 6.616, 5.444]], "Si": [[5.875, 3.079, 0.314], [7.66, 5.522, 4.579], [6.256, 6.318, 6.972], [3.374, 5.862, 1.845], [2.074, 5.038, 9.284], [10.163, 1.048, 1.89]]}}, "run_times": ["melt and quench on the learned potential PET-MAD-S 1.6 (with VASP's single points, to correct its pressure), 6 runs (98 to 103 atoms): 4,619 to 6,177 s each on 4 vCPUs (AMD EPYC).", "r²SCAN+rVV10 relaxation in VASP, 6 runs (98 to 103 atoms): 313 to 529 s each on 16 vCPUs (AMD EPYC).", "r²SCAN response to a field in VASP, 4 runs (98 to 103 atoms): 604 to 978 s each on 16 vCPUs (AMD EPYC).", "r²SCAN+rVV10 force constants in VASP, 4 runs (98 to 103 atoms): 688 to 2,220 s each on 16 vCPUs (AMD EPYC, Intel Xeon).", "r²SCAN+rVV10 elastic constants in VASP, 6 runs (98 to 103 atoms): 1,067 to 1,721 s each on 16 vCPUs (AMD EPYC, Intel Xeon).", "HSE06 levels in VASP, 4 runs (98 to 103 atoms): 123 to 163 s each on 16 vCPUs (AMD EPYC).", "r²SCAN optical spectrum in VASP, 4 runs (98 to 103 atoms): 564 to 753 s each on 16 vCPUs (AMD EPYC)."]}